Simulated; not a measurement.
{"formula": "ScAlTe3", "space_group": "Ama2", "property": "band gap", "method": {"name": "HSE06, without phonons or spin–orbit coupling, but for the values that name the coupling", "program": "dft", "known_error": "In our tests on 150 semiconductors to which it gave 1 to 4 eV, HSE06 missed the measured gap by 0.3 eV on average, and was up to about 1 eV too narrow in ionic ones."}, "notes": ["The change that spin–orbit coupling makes to the gap is from HSE06 made self-consistent with it.", "In our tests on 16 gaps under 4 eV, HSE06 with the coupling was 0.2 eV narrower than measured on average, and it can be 1 eV narrower in an ionic crystal.", "Coordinates of k are in the reciprocal axes of the conventional cell."], "structure": {"cell": {"a": 4.152, "b": 23.335, "c": 6.892}, "sites": [["Sc", "4b", 0.25, 0.1709, 0], ["Al", "4b", 0.25, 0.3725, 0.0813], ["Te", "4b", 0.25, 0.0732, 0.7312], ["Te", "4b", 0.25, 0.2722, 0.2595], ["Te", "4b", 0.25, 0.3878, 0.7106]], "relaxed_in": "r²SCAN+rVV10", "starting_structure": "a calculated one from the Alexandria database"}, "values": {"band_gap_eV": 1.37, "gap_type": "indirect, but nearly direct", "valence_top_at": "Γ", "conduction_bottom_at": "zone-boundary point k = (0, 1, 0)", "least_direct_gap_eV": 1.4, "least_direct_gap_at": "Γ", "band_gap_with_spin_orbit_eV": 1.18, "least_direct_gap_with_spin_orbit_eV": 1.2}, "ground_state": {"method": "r²SCAN+rVV10", "program": "dft", "energy_above_hull_meV_per_atom": 18, "band_gap_eV": 0.96, "band_gap_with_spin_orbit_eV": 0.79, "magnetic_order": "none"}, "notes_on_the_results": {"notes": ["At their nearest, the two edges' k-points lie 0.27 Å⁻¹ apart."]}, "run_times": {"this_property": ["HSE06 single point with band energies, 2 runs (10 atoms): 20 s (12 k-points, bands at 2 k-points) and 59 s (56 k-points, bands at 5 k-points) on 16 vCPUs (AMD EPYC).", "HSE06+SOC single point with band energies (10 atoms, 12 k-points, bands at 2 k-points): 3.0 min on 16 vCPUs (AMD EPYC).", "Together these used 70 vCPU-minutes."]}}